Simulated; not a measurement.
{"material": "amorphous C₉₂H₈ at 2.857 g/cm³", "family": "covalent amorphous films", "design": {"base": "C", "second": "H", "second_percent": 8, "third": null, "third_percent": 0, "fourth": null, "fourth_percent": 0, "packing": 86}, "nominal_atomic_percent": {"C": 92.0, "H": 8.0}, "method": "One cell of this glass, which learned potentials quenched from the melt and DFT then relaxed. One cell's values scatter about the glass's. Springs hindered gas molecules from forming while it was hot, and where there is Si they also hinder any O from bonding to C or H. The density is an input. So fast a quench leaves far more dangling bonds than a real film has, and the composition may really crystallise or unmix. VASP then calculated the cells in r²SCAN+rVV10 at one k-point, without spin. A cell counts as relaxed if no force is over 0.15 eV/Å. A learned potential proposes how the ions follow a strain or a field, and directions in which it slides are pinned. That can leave one cell's modulus a fifth too high. The moduli are Voigt's averages, an upper bound. Neighbours are counted within 0.4 Å of the sum of their covalent radii but not across four-membered rings, and their means are over the atoms other than hydrogen. The mean bond length averages each kind of bond's median, and leaves out bonds to hydrogen. The formation energy is from the elements' crystals and molecules, whose runs had their own cutoff and k-meshes, with no correction. The electrons' responses are plain r²SCAN's. The spectrum is of independent electrons on a finer mesh, with the empty bands raised by HSE06's shift. The index is at 633 nm, from ε∞ in a finite field, with that spectrum's dispersion. A defect's absorption can pull a cell's index below √ε∞.", "check_against_measurements": {"summary": "Against measurements on deposited films, at their measured densities, this method's mean error, and its root-mean-square error in a change, were: Young's modulus 15% high and 31% (9 cases, and 4 with no value); index 31% high and 76% (10 cases, and 7 with no value); dielectric constant κ 4% low and 23% (13 cases, and 1 with no value). Over amorphous materials of all sorts, they were 1% high and 2% for 50 bond lengths, and 1% high and 13% for 53 coordination numbers. The index did no better than predicting no change. No formation energy or thermal conductivity was compared.", "properties": {"Young's modulus": {"bar": "missed, with an error in a change of 31%, against a bar of 22% and 143% for predicting no change", "least_change_taken_as_resolved": "37%"}, "dielectric constant κ": {"bar": "missed, with an error in a change of 23%, against a bar of 15% and 40% for predicting no change", "least_change_taken_as_resolved": "27%"}, "mean bond length": {"bar": "missed, with an error in a change of 2.7% among films, against a bar of 2% and 22% for predicting no change", "least_change_taken_as_resolved": "4%"}, "mean coordination number": {"bar": "missed, with an error in a change of 13% (15% among films), against a bar of 10% and 69% for predicting no change", "least_change_taken_as_resolved": "17%"}}, "failed": {"refractive index": "an error in a change of 76%, against a bar of 3.5% and 18% for predicting no change"}}, "atoms_in_the_cell": {"C": 95, "H": 8}, "density_g_per_cm3": 2.857, "youngs_modulus_gpa": 591.399, "mean_coordination": 3.621, "mean_bond_length_angstrom": 1.519, "formation_energy_ev_per_atom": 0.591, "pressure_gpa": 6.355, "bulk_modulus_gpa": 308.386, "shear_modulus_gpa": 250.512, "hse06_gap_between_levels_at_gamma_ev": 0.52, "failures": ["It gave no response to a field. Its ε∞ was very uneven or far too large, as a level in the gap can make it, and is left out."], "structure_from_the_learned_potential": {"cubic_cell_side_angstrom": 8.741, "positions_angstrom": {"C": [[0.206, 5.021, 0.52], [4.628, 1.353, 0.445], [7.941, 4.879, 8.16], [3.57, 0.556, 1.193], [0.474, 7.397, 6.444], [5.624, 5.289, 6.189], [3.292, 5.168, 3.73], [0.484, 7.481, 0.257], [3.047, 4.644, 6.241], [3.283, 2.649, 2.957], [1.462, 8.66, 0.209], [4.426, 2.875, 0.473], [2.779, 8.378, 0.281], [2.819, 1.357, 2.286], [3.291, 0.141, 2.92], [5.807, 6.895, 4.146], [4.196, 5.593, 6.482], [1.899, 1.72, 5.013], [7.862, 1.01, 7.688], [6.464, 6.35, 6.728], [7.721, 2.902, 0.697], [6.952, 2.517, 3.268], [8.418, 7.262, 7.657], [1.974, 6.074, 2.077], [2.037, 8.085, 3.661], [1.358, 1.984, 6.302], [5.112, 8.385, 5.982], [1.059, 3.136, 2.273], [7.863, 7.981, 0.82], [4.174, 6.722, 7.252], [8.136, 5.038, 1.778], [6.813, 6.942, 1.158], [1.215, 4.424, 4.403], [6.742, 7.854, 3.466], [4.703, 7.777, 4.638], [4.662, 3.18, 2.959], [6.004, 0.852, 5.794], [1.221, 6.155, 0.673], [7.973, 3.129, 4.042], [5.624, 4.973, 1.859], [8.381, 6.253, 4.09], [2.944, 3.076, 0.691], [6.623, 2.616, 1.777], [4.72, 4.554, 3.909], [0.026, 3.781, 1.342], [2.899, 2.706, 4.484], [4.404, 6.627, 0.712], [4.723, 3.418, 7.84], [2.567, 4.208, 4.722], [3.007, 5.021, 2.211], [5.448, 7.437, 7.06], [8.324, 1.565, 0.335], [5.607, 7.329, 0.612], [2.28, 2.51, 7.225], [1.194, 6.235, 6.015], [0.359, 0.64, 2.427], [4.099, 2.579, 5.396], [3.326, 7.02, 8.481], [5.912, 8.214, 8.223], [5.036, 1.462, 4.758], [5.176, 3.537, 4.951], [2.521, 3.573, 2.005], [7.249, 3.675, 8.233], [6.185, 3.906, 5.968], [4.317, 5.539, 1.527], [4.62, 0.238, 3.741], [1.884, 0.185, 5.006], [0.593, 8.313, 3.171], [0.98, 5.856, 4.529], [5.479, 0.878, 8.264], [7.928, 0.616, 1.52], [6.0, 0.172, 2.997], [0.513, 3.448, 3.656], [7.452, 8.345, 8.119], [7.26, 5.337, 4.441], [0.279, 1.032, 6.645], [5.855, 5.406, 3.468], [7.519, 4.031, 5.174], [6.355, 1.575, 7.213], [0.695, 8.639, 5.926], [2.276, 5.909, 8.341], [5.357, 3.419, 1.669], [1.949, 5.511, 6.884], [7.623, 6.052, 7.523], [6.857, 5.623, 1.541], [3.556, 3.165, 6.772], [6.177, 3.117, 7.298], [2.062, 2.42, 8.584], [1.098, 1.437, 0.475], [5.62, 2.554, 3.926], [6.414, 6.176, 5.269], [8.164, 7.489, 3.549], [6.729, 1.182, 2.24], [2.105, 6.517, 3.533], [1.331, 1.612, 1.973]], "H": [[6.955, 0.612, 5.321], [3.784, 7.241, 4.771], [2.781, 5.0, 8.678], [4.197, 0.11, 6.371], [4.738, 4.486, 8.016], [8.359, 4.162, 5.86], [8.727, 5.557, 2.524], [2.725, 8.658, 5.666]]}}, "structure_relaxed_by_dft": {"cubic_cell_side_angstrom": 8.741, "positions_angstrom": {"C": [[0.123, 5.035, 0.646], [4.594, 1.291, 0.413], [7.877, 4.879, 8.262], [3.571, 0.519, 1.241], [0.503, 7.456, 6.391], [5.616, 5.295, 6.221], [3.351, 5.256, 3.632], [0.498, 7.462, 0.223], [3.059, 4.666, 6.231], [3.292, 2.69, 2.938], [1.467, 8.657, 0.186], [4.394, 2.772, 0.414], [2.772, 8.372, 0.305], [2.822, 1.372, 2.291], [3.347, 0.178, 2.898], [5.895, 6.945, 4.202], [4.191, 5.603, 6.508], [1.651, 2.042, 4.787], [7.842, 1.013, 7.674], [6.446, 6.342, 6.786], [7.724, 2.852, 0.734], [6.949, 2.724, 3.304], [8.439, 7.258, 7.62], [2.035, 6.101, 2.024], [2.09, 8.133, 3.619], [1.279, 2.109, 6.27], [5.1, 8.397, 5.995], [1.046, 3.084, 2.325], [7.877, 7.912, 0.809], [4.159, 6.736, 7.286], [8.088, 4.994, 1.911], [6.797, 6.89, 1.22], [1.22, 4.41, 4.487], [6.835, 7.858, 3.507], [4.744, 7.799, 4.641], [4.684, 3.214, 2.909], [5.989, 0.87, 5.804], [1.196, 6.148, 0.668], [7.948, 3.07, 4.138], [5.505, 4.74, 1.424], [8.386, 6.247, 4.255], [2.912, 3.039, 0.651], [6.652, 2.504, 1.812], [4.809, 4.628, 3.768], [8.729, 3.743, 1.449], [2.92, 2.823, 4.436], [4.419, 6.647, 0.74], [4.698, 3.354, 7.802], [2.64, 4.331, 4.703], [2.995, 4.971, 2.131], [5.432, 7.44, 7.074], [8.315, 1.531, 0.32], [5.615, 7.319, 0.643], [2.267, 2.471, 7.161], [1.274, 6.284, 6.027], [0.327, 0.614, 2.418], [4.076, 2.629, 5.352], [3.324, 7.026, 8.518], [5.936, 8.192, 8.233], [5.053, 1.499, 4.743], [5.169, 3.595, 4.91], [2.49, 3.556, 1.997], [7.213, 3.657, 8.285], [6.16, 3.91, 5.983], [4.304, 5.391, 1.383], [4.681, 0.273, 3.744], [1.863, 0.345, 4.928], [0.623, 8.292, 3.161], [0.82, 5.676, 4.778], [5.487, 0.838, 8.26], [7.92, 0.542, 1.469], [6.061, 0.189, 2.99], [0.665, 3.152, 3.868], [7.463, 8.319, 8.109], [7.26, 5.334, 4.5], [0.22, 1.113, 6.585], [6.088, 5.508, 3.452], [7.499, 4.022, 5.253], [6.345, 1.559, 7.211], [0.715, 8.724, 5.896], [2.271, 5.893, 8.361], [5.349, 3.285, 1.568], [1.973, 5.528, 6.915], [7.59, 6.067, 7.613], [6.685, 5.533, 1.922], [3.541, 3.161, 6.729], [6.15, 3.093, 7.304], [2.045, 2.385, 8.547], [1.08, 1.424, 0.456], [5.623, 2.615, 3.912], [6.429, 6.189, 5.337], [8.225, 7.488, 3.622], [6.656, 1.026, 2.064], [2.42, 6.637, 3.24], [1.308, 1.592, 1.959]], "H": [[6.941, 0.62, 5.33], [3.821, 7.257, 4.752], [2.791, 4.994, 8.69], [4.164, 0.104, 6.369], [4.702, 4.416, 8.015], [8.285, 4.134, 5.996], [8.694, 5.472, 2.658], [2.766, 0.354, 5.545]]}}, "run_times": ["melt and quenches on learned NEPs in LAMMPS, and an anneal on PET-MAD-S 1.6, 6 runs (103 to 110 atoms): 6,040 to 6,527 s each on 4 vCPUs (AMD EPYC).", "r²SCAN+rVV10 relaxation in VASP, 5 runs (103 to 110 atoms): 605 to 707 s each on 16 vCPUs (AMD EPYC, Intel Xeon).", "r²SCAN response to a field in VASP, with no result: 50 s on 16 vCPUs (AMD EPYC).", "r²SCAN+rVV10 elastic constants in VASP, 5 runs (103 to 110 atoms): 485 to 989 s each on 16 vCPUs (AMD EPYC, Intel Xeon).", "HSE06 levels in VASP, 3 runs (103 to 110 atoms): 46 to 94 s each on 16 vCPUs (Intel Xeon).", "r²SCAN optical spectrum in VASP, 3 runs (103 to 110 atoms): 164 to 353 s each on 16 vCPUs (AMD EPYC, Intel Xeon).", "r²SCAN response to a field in VASP, 2 runs (103 to 110 atoms): 1,271 to 1,622 s each on 16 vCPUs (AMD EPYC).", "r²SCAN+rVV10 force constants in VASP (103 atoms): 457 s on 16 vCPUs (Intel Xeon).", "r²SCAN+rVV10 force constants in VASP, with no result: 314 s on 16 vCPUs (AMD EPYC)."]}